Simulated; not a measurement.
{"formula": "Sc8PTe3S3", "space_group": "R-3m", "property": "optical response and colour of a metal", "method": {"name": "r²SCAN", "program": "dft", "known_error": "In our tests on 21 metals, its reflectance near 633 nm missed the measured one by 4 percentage points in the median, but by 19 to 28 in copper, TiN and AuAl₂, and in an earlier test by 38 in VN."}, "notes": ["The spectrum is that of independent particles, without local fields or spin–orbit coupling. The free electrons' damping isn't calculated, but taken as 0.1 eV. The transitions between bands are smeared by 0.1 eV, and their lifetimes, which would smooth peaks and dips, are left out.", "A reflectance is a flat surface's at normal incidence, and the colour is that of its mirror reflection in daylight. They and ε are means over polarisations. The film is free-standing and has that mean ε, and the sunlight is AM1.5G. The sphere is far smaller than the wavelength, and a value for a range is a mean over photon energy.", "The lowest plasmon is taken as the first energy at which ε₁ rises through zero with an ε₂ under 2, or under 5 if that zero is sharp. The strongest peak of energy loss can lie far higher. Over 8 eV ε₁ often grazes zero, so the plasmon can be many eV wide, and another zero could have counted. Its energy hasn't been tested against measurement."], "values": {"unscreened_plasma_energy_of_free_electrons_eV": 2.23, "least_unscreened_plasma_energy_over_polarisations_eV": 1.08, "polarisation_of_plasmon_and_onset": "across c", "lowest_plasmon_eV": 17.44, "interband_onset_eV": null, "reflectance_percent": {"450 nm": 31, "550 nm": 37, "633 nm": 41, "650 nm": 41}, "permittivity_at_633_nm": {"ε1": 2.2, "ε2": 11}, "interband_ε2": {"0.5 eV": 62, "0.75 eV": 31, "1 eV": 19, "1.25 eV": 12, "1.5 eV": 11, "2 eV": 11, "3 eV": 7.1, "5 eV": 6.6}, "colour_CIELAB": {"L*": 68, "a*": 3, "b*": 9, "C*": 10}, "sunlight_absorbed_by_an_opaque_piece_percent": 53, "daylight_through_a_10_nm_film_percent": 43, "width_of_hyperbolic_range_eV": 0.0, "absorption_of_a_small_sphere_in_water_um2_per_um3": {"400 to 700 nm": 22, "700 to 1350 nm": 9.9}, "mean_interband_ε2_from_800_to_2500_nm": 23}, "structure": {"cell": {"a": 7.645, "c": 19.636}, "sites": [["Sc", "6c", 0, 0, 0.2687], ["Sc", "18h", 0.166, 0.834, 0.0685], ["P", "3a", 0, 0, 0], ["Te", "9d", 0.5, 0, 0.5], ["S", "9e", 0.5, 0, 0]], "relaxed_in": "r²SCAN", "starting_structure": "a calculated one from the Alexandria database"}, "ground_state": {"method": "r²SCAN", "program": "dft", "energy_above_hull_meV_per_atom": 76, "magnetic_order": "none"}, "notes_on_the_results": {"notes": ["The free electrons' plasma energy is 2.23 eV (2.6 across c and 1.1 along c). The plasmon is given for light polarised across c, where the crystal conducts best. That polarisation's ε₁ first rises through zero at 1.90 eV, but with an ε₂ of 8.3 that is too damped to count as a plasmon. The lowest zero that is sharp, or has little loss, is the plasmon at 17.44 eV.", "For light polarised across c, the ε₂ of the transitions between bands is already over 1 at 0.3 eV, the lowest energy that is looked at, so no onset is given. A clear window, in which it stays under 1 just above the plasmon, is looked for only where the plasmon lies under 5 eV.", "At 633 nm, depending on the polarisation, it reflects 39% across c and 46% along c, a contrast of 7 points.", "The absorption of a small sphere of it in water has no strong, clear peak between 0.5 and 5 eV, but rises to 50 μm² per μm³ by 5 eV. The sphere's plasmon needs ε₁ near −3.5 and a small ε₂.", "From 0.3 eV, the lowest energy that is looked at, to 1.90 eV, ε₁ is negative for one polarisation and positive for another, and that is the widest of several such stretches. But to count as hyperbolic it has to be larger in size than ε₂ in both, and no such range is 0.05 eV wide. Within that stretch it comes nearest at 1.25 eV, where ε is −9.1 + 11i across c and 11 + 13i along c."]}, "run_times": {"this_property": ["r²SCAN single point with independent-particle optics (15 atoms, 6×6×6 k-mesh, 214 bands, k·p interpolation between the k-points): 2.9 min on 4 vCPUs (Intel Xeon)."]}}